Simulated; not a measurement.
{"formula": "CaTbCuSe2S", "space_group": "Cmcm", "property": "band gap", "method": {"name": "HSE06, without phonons or spin–orbit coupling", "program": "our DFT code", "known_error": "In our tests on 80 compounds of Cu or Ag, HSE06 missed the measured gap by 0.35 eV on average, and was usually too narrow."}, "notes": ["Real 4f levels can lie within the gap, and absorb light below it.", "Coordinates of k are in the reciprocal axes of the conventional cell.", "The remaining notes are on the crystal's structure and ground state.", "Tb is calculated as trivalent, with its 4f electrons held in the core, so their moment and levels are left out. Its PAW file is pslibrary's, regenerated with an added f projector that was set by agreement with VASP."], "values": {"band_gap_eV": 1.79, "gap_type": "indirect", "valence_top_at": "Γ", "conduction_bottom_at": "zone-boundary point k = (0, 1, 0)", "least_direct_gap_eV": 2.23, "least_direct_gap_at": "zone-boundary point k = (0, 1, 0)"}, "structure": {"cell": {"a": 3.958, "b": 13.001, "c": 10.337}, "sites": [["Ca", "4c", 0, 0.2578, 0.25], ["Tb", "4a", 0, 0, 0], ["Cu", "4c", 0, 0.5209, 0.25], ["Se", "8f", 0, 0.3543, 0.5729], ["S", "4c", 0, 0.9197, 0.25]], "relaxed_in": "r²SCAN", "starting_structure": "a calculated one from the Open Quantum Materials Database"}, "ground_state": {"method": "r²SCAN", "program": "our DFT code", "energy_above_hull_meV_per_atom": 4, "band_gap_eV": 1.28, "magnetic_order_without_4f_moments": "none"}, "run_times": {"this_property": ["Our DFT code, HSE06 single point with band energies (12 atoms, 81 k-points, bands at 4 k-points): 2.8 min on 16 vCPUs (Intel Xeon)."]}}